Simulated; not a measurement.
{"material": "amorphous Be₀.₅Si₀.₅O₁.₀₉N₀.₂₇ on monolayer MoS₂", "family": "amorphous insulators on monolayer channels", "design": {"channel": "MoS2", "host": "Be", "guest": "Si", "share": 0.5, "nitrogen": 0.2}, "what": "one cell of amorphous Be₀.₅Si₀.₅O₁.₀₉N₀.₂₇", "formula": "Be28N16O60Si28", "method": "Quenched from the melt with the learned potential PET-MAD, which also gave the vibrations, and relaxed with its cell in r²SCAN (our DFT code). The gap with vibrations is from one snapshot, so its difference from the gap at rest is noisy. A gap is at Γ. It passes over one filled level for every 20 anions, and up to as many empty ones that are spread over fewer than ten atoms. The optical permittivity is from r²SCAN in VASP.", "check_against_measurements": {"summary": "This method failed its check, against 20 barriers for holes by photoemission on MoS₂ and WS₂ of one or more layers. A change of insulator was 1.31 eV off (root mean square), where 0.5 was allowed and predicting no change gives 1.28. The values were 1.0 eV off, and the worst, one each of TiO₂ and ZnO, 2.5 eV. Three changes of channel on silica were 0.95 eV off, against 0.57. Six conduction edges by internal photoemission were from 0.4 eV too low to 1.4 eV too high. These figures are from before hydrogen was tethered to the anions in the melt. The channel's gap, which the barrier for electrons subtracts, is unchecked, as are the density, the permittivity and the bonds.", "properties": {}}, "caveats": ["By our own rule, a cell is partly crystallised if its cations' strongest Bragg peak is over half a perfect crystal's. Glassy ones have 0.15 to 0.4 of it, and some lie between.", "The hybrid's gaps of these glasses can miss those of real films by about 2 eV either way. Silica's is 9.9 eV against a measured 8.9 (Afanas'ev and Stesmans, 2000)."], "quench_ps": 14.4, "partly_crystallised": false, "density_g_cm3": 2.421, "optical_permittivity_zz": 2.616, "gap_ev": {"r2scan": 4.846, "hse06": 5.829, "dielectric_dependent_pbe0": 7.775, "dielectric_dependent_pbe0_with_vibrations": 7.66}, "cations": {"Be": {"anions_around": 3.429, "median_bond_angstrom": 1.619}, "Si": {"anions_around": 4.0, "median_bond_angstrom": 1.659}}, "largest_force_left_ev_angstrom": 0.06, "structure_from_learned_potential": {"lattice_angstrom": [[11.562, 0.0, 0.0], [0.0, 11.562, 0.0], [0.0, 0.0, 11.562]], "sites_fractional": [["Si", 0.5775, 0.0581, 0.2992], ["O", 0.0087, 0.5103, 0.37], ["Be", 0.7265, 0.9765, 0.4544], ["O", 0.9086, 0.288, 0.8159], ["O", 0.6943, 0.6626, 0.6433], ["O", 0.1585, 0.6914, 0.222], ["Be", 0.6251, 0.8893, 0.8468], ["O", 0.1461, 0.3839, 0.492], ["O", 0.6256, 0.5568, 0.4579], ["Be", 0.2249, 0.86, 0.6046], ["Si", 0.2289, 0.6023, 0.144], ["O", 0.8704, 0.2584, 0.1619], ["Be", 0.5851, 0.8347, 0.4257], ["Si", 0.9113, 0.5741, 0.2846], ["Si", 0.5331, 0.0778, 0.976], ["Be", 0.4466, 0.8399, 0.9682], ["Be", 0.759, 0.0098, 0.2219], ["O", 0.906, 0.9646, 0.7138], ["N", 0.6535, 0.337, 0.2112], ["Si", 0.2184, 0.0214, 0.4053], ["O", 0.8317, 0.472, 0.7273], ["Be", 0.9677, 0.1837, 0.8802], ["Be", 0.5015, 0.6713, 0.1193], ["Be", 0.6082, 0.8912, 0.0876], ["Be", 0.4675, 0.5105, 0.1587], ["O", 0.5385, 0.1801, 0.0711], ["O", 0.0977, 0.8325, 0.6601], ["Be", 0.3742, 0.193, 0.3582], ["N", 0.4889, 0.1734, 0.2875], ["O", 0.7974, 0.8047, 0.1396], ["O", 0.0635, 0.3049, 0.2779], ["Be", 0.1489, 0.2822, 0.3807], ["O", 0.6831, 0.7492, 0.3395], ["O", 0.2615, 0.4868, 0.6589], ["O", 0.0213, 0.8795, 0.1494], ["N", 0.3547, 0.6419, 0.8032], ["N", 0.302, 0.8189, 0.9105], ["N", 0.2537, 0.2449, 0.6886], ["O", 0.6872, 0.5822, 0.8597], ["Si", 0.8088, 0.7996, 0.2837], ["Be", 0.7681, 0.5925, 0.7554], ["Si", 0.7962, 0.0124, 0.9823], ["Si", 0.3976, 0.23, 0.6402], ["O", 0.8367, 0.1264, 0.9081], ["O", 0.3394, 0.8344, 0.6606], ["Si", 0.0455, 0.6079, 0.9431], ["Si", 0.2418, 0.6785, 0.8872], ["Be", 0.466, 0.0414, 0.4978], ["N", 0.8899, 0.7282, 0.7207], ["O", 0.8008, 0.9324, 0.3295], ["O", 0.4235, 0.3727, 0.1706], ["N", 0.9304, 0.7198, 0.301], ["O", 0.3481, 0.073, 0.4169], ["O", 0.8295, 0.2713, 0.3765], ["O", 0.9837, 0.9953, 0.5246], ["Be", 0.0575, 0.4364, 0.2536], ["Si", 0.0321, 0.7091, 0.6886], ["O", 0.7438, 0.3151, 0.5722], ["O", 0.2019, 0.9786, 0.0472], ["O", 0.368, 0.6096, 0.1419], ["O", 0.0602, 0.1255, 0.1285], ["Si", 0.5737, 0.6337, 0.5631], ["N", 0.9631, 0.4896, 0.9305], ["Si", 0.7666, 0.2529, 0.2536], ["N", 0.5763, 0.978, 0.4238], ["Si", 0.5616, 0.2869, 0.8259], ["Be", 0.1428, 0.1938, 0.0229], ["Si", 0.5302, 0.2669, 0.183], ["O", 0.2755, 0.2757, 0.3136], ["Si", 0.8192, 0.2233, 0.5066], ["Si", 0.9477, 0.4228, 0.801], ["N", 0.0994, 0.1815, 0.8944], ["O", 0.4224, 0.9865, 0.9918], ["Be", 0.7532, 0.3683, 0.6858], ["O", 0.6101, 0.9663, 0.1959], ["O", 0.8255, 0.0327, 0.1148], ["N", 0.1068, 0.6535, 0.8101], ["O", 0.0701, 0.6047, 0.5935], ["O", 0.5211, 0.7925, 0.0694], ["N", 0.6466, 0.9773, 0.9654], ["O", 0.5353, 0.7574, 0.5141], ["N", 0.183, 0.607, 0.0036], ["Si", 0.3846, 0.7849, 0.7794], ["O", 0.5055, 0.8338, 0.8365], ["Be", 0.8588, 0.985, 0.5872], ["Be", 0.8651, 0.873, 0.8033], ["Be", 0.7947, 0.228, 0.8386], ["Si", 0.9141, 0.8245, 0.0556], ["O", 0.2371, 0.2673, 0.0804], ["N", 0.7704, 0.5408, 0.2753], ["O", 0.9645, 0.5029, 0.1679], ["O", 0.7797, 0.0866, 0.521], ["O", 0.9543, 0.2246, 0.5548], ["Be", 0.7206, 0.4533, 0.1773], ["Si", 0.284, 0.9678, 0.9325], ["O", 0.4851, 0.5611, 0.6341], ["Be", 0.0675, 0.5056, 0.4909], ["O", 0.0986, 0.0826, 0.6742], ["N", 0.2796, 0.0445, 0.8169], ["Be", 0.3743, 0.554, 0.6992], ["O", 0.2068, 0.9165, 0.4887], ["N", 0.8801, 0.8999, 0.9399], ["O", 0.4627, 0.115, 0.6043], ["Be", 0.892, 0.4797, 0.0492], ["Si", 0.7691, 0.7843, 0.6557], ["O", 0.1388, 0.1428, 0.4445], ["O", 0.7557, 0.4717, 0.0474], ["Be", 0.0505, 0.761, 0.239], ["O", 0.2045, 0.4662, 0.2008], ["O", 0.5309, 0.1546, 0.8599], ["Si", 0.6528, 0.6038, 0.3305], ["O", 0.5462, 0.5574, 0.0488], ["O", 0.7215, 0.8584, 0.7665], ["O", 0.6949, 0.285, 0.7803], ["Si", 0.1857, 0.1458, 0.7814], ["O", 0.9699, 0.702, 0.0183], ["Si", 0.2779, 0.3405, 0.1869], ["Si", 0.1114, 0.9963, 0.1501], ["O", 0.3642, 0.3163, 0.5279], ["Si", 0.0428, 0.1188, 0.5487], ["O", 0.7736, 0.8725, 0.5461], ["Be", 0.028, 0.9526, 0.6605], ["O", 0.1734, 0.9914, 0.2757], ["O", 0.5701, 0.3846, 0.9248], ["Be", 0.9934, 0.2261, 0.196], ["Be", 0.1363, 0.531, 0.703], ["O", 0.4755, 0.3159, 0.7225], ["O", 0.7084, 0.1237, 0.2819], ["O", 0.5411, 0.598, 0.2475], ["Si", 0.6415, 0.5036, 0.9618], ["O", 0.0622, 0.4251, 0.726], ["Si", 0.2438, 0.3613, 0.5946]]}, "structure_after_r2scan": {"lattice_angstrom": [[11.554, 0.022, -0.074], [0.022, 11.342, -0.173], [-0.074, -0.173, 11.635]], "sites_fractional": [["Si", 0.5757, 0.0626, 0.3042], ["O", 0.0139, 0.5142, 0.3673], ["Be", 0.7264, 0.9796, 0.4541], ["O", 0.9069, 0.2783, 0.8022], ["O", 0.6915, 0.6624, 0.6449], ["O", 0.1615, 0.6969, 0.2211], ["Be", 0.6246, 0.889, 0.8486], ["O", 0.1447, 0.3801, 0.4891], ["O", 0.6292, 0.5549, 0.4551], ["Be", 0.2235, 0.8565, 0.6027], ["Si", 0.2302, 0.6039, 0.1426], ["O", 0.8662, 0.2647, 0.163], ["Be", 0.5887, 0.8343, 0.4248], ["Si", 0.9152, 0.5774, 0.2832], ["Si", 0.532, 0.0805, 0.979], ["Be", 0.4462, 0.8393, 0.9672], ["Be", 0.7554, 0.0128, 0.2246], ["O", 0.9058, 0.9701, 0.7163], ["N", 0.6525, 0.343, 0.2147], ["Si", 0.221, 0.0185, 0.4047], ["O", 0.8284, 0.4704, 0.7322], ["Be", 0.9647, 0.1809, 0.878], ["Be", 0.5008, 0.6728, 0.1187], ["Be", 0.6065, 0.8938, 0.0888], ["Be", 0.4687, 0.5121, 0.1618], ["O", 0.5342, 0.1821, 0.0779], ["O", 0.0974, 0.8324, 0.6606], ["Be", 0.3754, 0.207, 0.3779], ["N", 0.4879, 0.1813, 0.2981], ["O", 0.7981, 0.8027, 0.1395], ["O", 0.064, 0.3056, 0.2739], ["Be", 0.1472, 0.2814, 0.3767], ["O", 0.6868, 0.7516, 0.3408], ["O", 0.2615, 0.4833, 0.6534], ["O", 0.0209, 0.88, 0.1476], ["N", 0.3559, 0.6352, 0.8038], ["N", 0.3029, 0.8181, 0.9095], ["N", 0.2523, 0.2423, 0.6868], ["O", 0.6886, 0.5914, 0.8648], ["Si", 0.811, 0.8019, 0.2831], ["Be", 0.7678, 0.595, 0.7597], ["Si", 0.7946, 0.0155, 0.9874], ["Si", 0.3943, 0.2198, 0.6425], ["O", 0.8332, 0.1306, 0.9146], ["O", 0.3366, 0.8257, 0.6607], ["Si", 0.047, 0.6036, 0.9411], ["Si", 0.2432, 0.6748, 0.8869], ["Be", 0.4651, 0.0347, 0.4977], ["N", 0.8889, 0.7297, 0.7209], ["O", 0.8014, 0.9375, 0.3306], ["O", 0.4219, 0.3756, 0.1758], ["N", 0.9348, 0.7253, 0.3022], ["O", 0.3496, 0.0725, 0.4183], ["O", 0.8368, 0.2744, 0.377], ["O", 0.9816, 0.9916, 0.5256], ["Be", 0.0616, 0.439, 0.2501], ["Si", 0.031, 0.7086, 0.6896], ["O", 0.7437, 0.3234, 0.5667], ["O", 0.2024, 0.9802, 0.0469], ["O", 0.3691, 0.6117, 0.1417], ["O", 0.0567, 0.125, 0.1264], ["Si", 0.5731, 0.6329, 0.5597], ["N", 0.9663, 0.4813, 0.9294], ["Si", 0.766, 0.2585, 0.2569], ["N", 0.5776, 0.9794, 0.4241], ["Si", 0.5621, 0.2844, 0.8215], ["Be", 0.1419, 0.1911, 0.0234], ["Si", 0.5289, 0.2698, 0.1922], ["O", 0.2744, 0.2789, 0.3159], ["Si", 0.8219, 0.228, 0.5053], ["Si", 0.9478, 0.4165, 0.7978], ["N", 0.0967, 0.1835, 0.8951], ["O", 0.422, 0.9884, 0.9925], ["Be", 0.7503, 0.3661, 0.6853], ["O", 0.6099, 0.9688, 0.1987], ["O", 0.823, 0.0356, 0.1198], ["N", 0.1065, 0.6505, 0.8095], ["O", 0.0685, 0.6018, 0.5934], ["O", 0.5201, 0.7934, 0.0682], ["N", 0.6455, 0.9784, 0.9691], ["O", 0.536, 0.7582, 0.5111], ["N", 0.1848, 0.6057, 0.0021], ["Si", 0.384, 0.7802, 0.7793], ["O", 0.5053, 0.8319, 0.8362], ["Be", 0.8578, 0.987, 0.589], ["Be", 0.8652, 0.8774, 0.8042], ["Be", 0.793, 0.2202, 0.8297], ["Si", 0.9124, 0.8234, 0.0548], ["O", 0.2401, 0.2606, 0.0825], ["N", 0.7748, 0.5428, 0.2736], ["O", 0.9679, 0.5049, 0.1656], ["O", 0.7806, 0.0905, 0.5229], ["O", 0.9567, 0.2271, 0.5549], ["Be", 0.7232, 0.4548, 0.1733], ["Si", 0.2843, 0.9698, 0.9335], ["O", 0.4828, 0.5597, 0.6261], ["Be", 0.068, 0.5047, 0.4887], ["O", 0.0988, 0.0826, 0.6732], ["N", 0.2788, 0.047, 0.8201], ["Be", 0.3755, 0.5494, 0.6954], ["O", 0.2086, 0.9129, 0.4869], ["N", 0.8786, 0.9012, 0.9418], ["O", 0.461, 0.1017, 0.611], ["Be", 0.8951, 0.4782, 0.0475], ["Si", 0.7674, 0.786, 0.6555], ["O", 0.1375, 0.1396, 0.4441], ["O", 0.7586, 0.4721, 0.0453], ["Be", 0.0527, 0.7659, 0.2397], ["O", 0.2047, 0.4676, 0.1994], ["O", 0.5297, 0.1549, 0.8636], ["Si", 0.6564, 0.6037, 0.3305], ["O", 0.5481, 0.5567, 0.0506], ["O", 0.7204, 0.8645, 0.7657], ["O", 0.6922, 0.275, 0.7699], ["Si", 0.1834, 0.1475, 0.783], ["O", 0.9686, 0.6987, 0.0154], ["Si", 0.2783, 0.339, 0.1896], ["Si", 0.112, 0.9963, 0.1491], ["O", 0.3619, 0.2981, 0.5226], ["Si", 0.0433, 0.1172, 0.5477], ["O", 0.7724, 0.8729, 0.5469], ["Be", 0.0266, 0.9538, 0.6612], ["O", 0.1756, 0.9887, 0.2738], ["O", 0.5766, 0.3869, 0.9177], ["Be", 0.9891, 0.2274, 0.1937], ["Be", 0.1354, 0.5272, 0.7004], ["O", 0.4724, 0.3133, 0.7209], ["O", 0.7067, 0.1292, 0.2868], ["O", 0.5429, 0.6001, 0.2489], ["Si", 0.6446, 0.5078, 0.9618], ["O", 0.0603, 0.4209, 0.7219], ["Si", 0.2422, 0.3542, 0.5903]]}, "run_times": ["r²SCAN and HSE06 on the channel in our DFT code, 2 runs (3 to 12 atoms): 8 to 30 s each on 16 vCPUs (AMD EPYC, Intel Xeon).", "melt, quench and vibrations of the glass with PET-MAD, 6 runs (132 atoms): 3,693 to 4,147 s each on 4 vCPUs (AMD EPYC).", "r²SCAN relaxation of the glass in our DFT code, 6 runs (132 atoms): 195 to 330 s each on 16 vCPUs (AMD EPYC, Intel Xeon).", "levels of the glass in our DFT code, once with HSE06 and twice with dielectric-dependent PBE0, 6 runs (132 atoms): 140 to 276 s each on 16 vCPUs (AMD EPYC, Intel Xeon).", "melt and quench of the film with PET-MAD, 16 runs (158 atoms): 1,900 to 3,773 s each on 4 vCPUs (AMD EPYC, Intel Xeon).", "relaxation of the sheet on the film with PET-MAD and D3, 16 runs (194 atoms): 597 to 996 s each on 4 vCPUs (AMD EPYC).", "r²SCAN+rVV10 relaxation of the stack in our DFT code, 16 runs (194 atoms): 61 to 322 s each on 16 vCPUs (AMD EPYC, Intel Xeon)."]}